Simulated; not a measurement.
{"formula": "Ga4Sb3As", "space_group": "I-42m", "property": "band gap under pressure", "method": {"name": "r²SCAN+rVV10, from cells of slightly less and more volume with the shape and atoms relaxed, at 0 K", "program": "dft", "known_error": "In our tests of r²SCAN on nine mostly stiff crystals without moments, the gap's dE/d ln V was on average 1.0 eV from the measured one and its dE/dP 7 meV per GPa, though a soft crystal's error per GPa can be many times that."}, "notes": ["The slopes leave out spin–orbit coupling, which can change them.", "The remaining notes are on the crystal's structure and ground state.", "Without spin–orbit coupling, a narrow gap in r²SCAN+rVV10 of a compound of Sb, Te, Hg or Tl can be too wide as well as too narrow.", "With spin–orbit coupling a gap in r²SCAN+rVV10 is usually too narrow, so it needn't be nearer the real one than the gap without."], "structure": {"cell": {"a": 5.991, "c": 11.97}, "sites": [["Ga", "8i", 0.2371, 0.2371, 0.3794], ["Sb", "2a", 0, 0, 0], ["Sb", "4d", 0, 0.5, 0.25], ["As", "2b", 0, 0, 0.5]], "relaxed_in": "r²SCAN+rVV10", "starting_structure": "a calculated one from the Open Quantum Materials Database"}, "values": {"gap_slope_with_pressure_meV_per_GPa": null, "gap_slope_with_log_volume_eV": null, "least_direct_gap_slope_with_log_volume_eV": -6.61, "hydrostatic_bulk_modulus_GPa": 59.9}, "ground_state": {"method": "r²SCAN+rVV10", "program": "dft", "energy_above_hull_meV_per_atom": 15, "band_gap_eV": 0.51, "band_gap_with_spin_orbit_eV": 0.32, "magnetic_order": "none"}, "notes_on_the_results": {"notes": ["With 2% less and more volume (steps of 0.02 in ln V), and the shape and atoms relaxed, the pressure changes by +1.25 and −1.14 GPa, which is a bulk modulus of 59.9 GPa. Each 1% of volume changes a by 0.34% and c by 0.33%.", "The r²SCAN+rVV10 gap changes by +104 meV when squeezed and by −135 meV when stretched. Those make no single slope, as the bottom of the conduction bands moves to another k-point when squeezed. The squeezed side alone gives a dE/d ln V of −5.18 eV and the stretched side −6.75, and neither counts as a result.", "The least direct gap changes by +129 meV when squeezed and by −135 meV when stretched, so its dE/d ln V is −6.61 eV and its dE/dP is 110.3 meV per GPa."]}, "run_times": {"this_property": ["r²SCAN+rVV10 relaxation in a fixed cell, 5 runs (8 atoms, 200 k-points): from 6 s (1 step) to 9 s (2 steps) on 16 vCPUs (AMD EPYC), summing to 38 s.", "r²SCAN+rVV10 single point with band energies, 3 runs (8 atoms, bands at 37 k-points): from 15 s (147 k-points) to 15 s (5×5×5 k-mesh) on 4 vCPUs (AMD EPYC), summing to 45 s.", "Together these used 13 vCPU-minutes."]}}